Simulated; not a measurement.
{"formula": "Zn(OH)F", "space_group": "Pnma", "property": "phonon spectrum", "method": {"name": "harmonic phonons by finite displacements in r²SCAN", "program": "The DFT code for the forces and phonopy 4.13 for the interpolation, with our own scripts for the force constants and sums", "known_error": "In our tests of r²SCAN on insulators without moments, the highest optical frequency at Γ, without any longitudinal shift, was typically 1.3% from the measured one (91 crystals) and the entropy at 298 K 1.2% (62), with nine in ten within about 6 and 4%, but one soft polar mode was 30% too low."}, "notes": ["The force constants are from frozen waves at 10 distinct wavevectors, on a superlattice that is at least 11 Å across.", "The LO–TO splitting is from Born charges and ε∞ found by perturbation theory with r²SCAN.", "The optical frequencies at Γ are without the shift of the longitudinal modes.", "The sums over the modes are given whether or not the crystal survives to each temperature, and leave out anharmonicity and thermal expansion.", "An instability between the calculated wavevectors could be missed, as could a weak one to a uniform strain.", "The Debye temperature is that of a Debye spectrum with the same mean frequency, and can lie far from the usual one, which rests on the sound waves.", "The dispersion's lines are in the reciprocal axes of the conventional cell, and run from Γ up to the wave that doubles the primitive cell. A point with * is interpolated, which is least sure for the lowest branches, and can make a real mode imaginary. At ζ = 0 the longitudinal modes have their shift for that direction.", "Wavevectors q are in the reciprocal axes of the conventional cell.", "The remaining notes are on the crystal's structure and ground state.", "A real form can lie above another if it is made at high pressure or temperature. DFT can also misrank two forms, as r²SCAN puts rutile above anatase, and hcp Co above bcc.", "The gap in r²SCAN is typically 20 to 30% too narrow, by our tests."], "caution": "The crystal's structure or ground state is in some doubt; see the notes after the results.", "values": {"has_imaginary_modes": false, "highest_frequency_cm-1": 3719, "optical_frequencies_at_gamma_cm-1": [71, 73, 98, 104, 120, 150, 158, 169, 172, 177, 182, 190, 193, 203, 225, 228, 251, 278, 287, 308, 325, 331, 335, 336, 356, 366, 366, 373, 437, 442, 461, 484, 488, 721, 722, 724, 794, 839, 840, 857, 862, 3670, 3674, 3684, 3686], "highest_longitudinal_frequency_at_gamma_cm-1": 3719, "frequencies_at_zone_boundary_cm-1": {"q = (1/2, 0, 0)": [44, 44, 44, 44, 91, 91, 113, 113, 131, 131, 178, 178, 180, 180, 199, 199, 213, 213, 254, 254, 292, 292, 333, 333, 334, 334, 348, 348, 370, 370, 422, 422, 455, 455, 486, 486, 722, 722, 797, 797, 839, 839, 860, 860, 3672, 3672, 3688, 3688], "q = (0, 0, 1/2)": [63, 63, 86, 86, 111, 111, 121, 121, 131, 131, 183, 183, 186, 186, 190, 190, 213, 213, 226, 226, 281, 281, 333, 333, 334, 334, 367, 367, 393, 393, 439, 439, 452, 452, 462, 462, 745, 745, 754, 754, 813, 813, 866, 866, 3675, 3675, 3708, 3708], "q = (1/2, 0, 1/2)": [64, 64, 76, 76, 111, 111, 120, 120, 149, 149, 180, 180, 183, 183, 189, 189, 209, 209, 226, 226, 294, 294, 316, 316, 334, 334, 367, 367, 396, 396, 436, 436, 456, 456, 463, 463, 747, 747, 754, 754, 813, 813, 866, 866, 3675, 3675, 3708, 3708], "q = (0, 1/2, 1/2)": [100, 100, 104, 104, 128, 128, 152, 152, 189, 189, 200, 200, 214, 214, 223, 223, 241, 241, 246, 246, 299, 299, 307, 307, 360, 360, 371, 371, 400, 400, 421, 421, 466, 466, 476, 476, 724, 724, 730, 730, 912, 912, 916, 916, 3676, 3676, 3676, 3676], "q = (1/2, 1/2, 1/2)": [102, 102, 102, 102, 139, 139, 139, 139, 195, 195, 195, 195, 219, 219, 219, 219, 243, 243, 243, 243, 304, 304, 304, 304, 363, 363, 363, 363, 412, 412, 412, 412, 472, 472, 472, 472, 727, 727, 727, 727, 914, 914, 914, 914, 3676, 3676, 3676, 3676], "q = (0, 1/2, 0)": [111, 111, 113, 113, 126, 126, 149, 149, 187, 187, 192, 192, 195, 195, 216, 216, 257, 257, 286, 286, 299, 299, 317, 317, 326, 326, 355, 355, 403, 403, 419, 419, 470, 470, 475, 475, 715, 715, 723, 723, 914, 914, 917, 917, 3673, 3673, 3673, 3673], "q = (1/2, 1/2, 0)": [112, 112, 112, 112, 136, 136, 136, 136, 190, 190, 190, 190, 214, 214, 214, 214, 257, 257, 257, 257, 311, 311, 311, 311, 345, 345, 345, 345, 410, 410, 410, 410, 473, 473, 473, 473, 719, 719, 719, 719, 915, 915, 915, 915, 3674, 3674, 3674, 3674]}, "dispersion_cm-1": {"(ζ, 0, 0)": {"ζ = 0": [0, 0, 0, 71, 73, 98, 105, 120, 150, 158, 169, 172, 177, 182, 190, 193, 203, 228, 251, 261, 278, 308, 325, 331, 335, 336, 343, 356, 366, 373, 414, 437, 442, 461, 484, 488, 721, 722, 794, 801, 839, 840, 857, 862, 3670, 3674, 3684, 3690], "ζ = 1/4*": [23, 23, 46, 62, 63, 104, 114, 118, 130, 144, 175, 177, 181, 183, 195, 195, 202, 225, 252, 258, 282, 303, 327, 331, 335, 340, 340, 354, 367, 372, 416, 430, 449, 459, 485, 487, 722, 722, 795, 800, 839, 840, 858, 862, 3671, 3673, 3685, 3690], "ζ = 1/2": [44, 44, 44, 44, 91, 91, 113, 113, 131, 131, 178, 178, 180, 180, 199, 199, 213, 213, 254, 254, 292, 292, 333, 333, 334, 334, 348, 348, 370, 370, 422, 422, 455, 455, 486, 486, 722, 722, 797, 797, 839, 839, 860, 860, 3672, 3672, 3688, 3688]}, "(0, ζ, 0)": {"ζ = 0": [0, 0, 0, 71, 73, 98, 104, 120, 150, 158, 169, 172, 177, 190, 193, 203, 215, 225, 228, 251, 278, 287, 308, 325, 335, 336, 356, 366, 366, 373, 436, 437, 442, 461, 484, 488, 721, 724, 788, 794, 839, 840, 857, 862, 3670, 3674, 3684, 3686], "ζ = 1/4*": [57, 75, 88, 102, 120, 122, 137, 144, 168, 177, 186, 190, 200, 206, 208, 222, 231, 239, 242, 269, 281, 286, 291, 318, 324, 329, 342, 382, 416, 424, 433, 435, 442, 444, 471, 474, 704, 728, 734, 769, 882, 885, 886, 897, 3671, 3672, 3679, 3680], "ζ = 1/2": [111, 111, 113, 113, 126, 126, 149, 149, 187, 187, 192, 192, 195, 195, 216, 216, 257, 257, 286, 286, 299, 299, 317, 317, 326, 326, 355, 355, 403, 403, 419, 419, 470, 470, 475, 475, 715, 715, 723, 723, 914, 914, 917, 917, 3673, 3673, 3673, 3673]}, "(0, 0, ζ)": {"ζ = 0": [0, 0, 0, 71, 73, 98, 104, 120, 150, 161, 169, 172, 177, 182, 193, 203, 225, 228, 229, 251, 278, 287, 315, 331, 335, 336, 356, 366, 366, 373, 396, 442, 458, 461, 484, 488, 721, 722, 724, 795, 839, 840, 857, 862, 3670, 3674, 3686, 3719], "ζ = 1/4*": [36, 51, 70, 74, 88, 103, 106, 118, 142, 144, 176, 181, 184, 186, 191, 199, 215, 221, 233, 235, 279, 284, 330, 332, 334, 341, 351, 366, 371, 400, 410, 430, 457, 458, 476, 479, 730, 732, 733, 773, 831, 831, 862, 863, 3673, 3674, 3697, 3716], "ζ = 1/2": [63, 63, 86, 86, 111, 111, 121, 121, 131, 131, 183, 183, 186, 186, 190, 190, 213, 213, 226, 226, 281, 281, 333, 333, 334, 334, 367, 367, 393, 393, 439, 439, 452, 452, 462, 462, 745, 745, 754, 754, 813, 813, 866, 866, 3675, 3675, 3708, 3708]}}, "density_of_states": {"bin_width_cm-1": 200, "percent_of_modes": [28, 32, 16, 8, 8, 0, 0, 0, 0, 0, 0, 0, 0, 0, 0, 0, 0, 0, 8]}, "mean_frequency_cm-1": 639, "mean_frequency_by_element_cm-1": {"Zn": 177, "O": 445, "H": 1675, "F": 258}, "debye_temperature_of_the_mean_frequency_K": 1226, "widest_gap_cm-1": 2751, "branch_groups": [{"branches": 36, "range_cm-1": [0, 488], "kinetic_energy_percent": {"F": 33, "Zn": 33, "O": 31}}, {"branches": 4, "range_cm-1": [703, 801], "kinetic_energy_percent": {"H": 89}}, {"branches": 4, "range_cm-1": [813, 919], "kinetic_energy_percent": {"H": 94}}, {"branches": 4, "range_cm-1": [3670, 3719], "kinetic_energy_percent": {"H": 94}}], "zero_point_energy_meV_per_atom": 118.8, "vibrational_free_energy_meV_per_atom": {"50 K": 119, "100 K": 117, "200 K": 108, "298 K": 93, "600 K": 11, "1000 K": -147}, "vibrational_entropy_J_per_K_mol_atoms": {"50 K": 1.2, "100 K": 4.6, "200 K": 12.2, "298 K": 18.6, "600 K": 32.2, "1000 K": 43.3}, "isochoric_heat_capacity_J_per_K_mol_atoms": {"50 K": 2.7, "100 K": 7.7, "200 K": 14.2, "298 K": 17.4, "600 K": 21.1, "1000 K": 22.4}, "isochoric_specific_heat_at_298_K_J_per_g_K": 0.688, "mean_on_site_force_constant_N_per_m": {"Zn": 160, "O": 403, "H": 277, "F": 85}, "rms_displacement_along_one_axis_at_298_K_Å": {"Zn": 0.091, "O": 0.094, "H": 0.161, "F": 0.104}, "rms_displacement_along_one_axis_at_0_K_Å": {"Zn": 0.044, "O": 0.058, "H": 0.136, "F": 0.064}, "rms_displacement_by_axis_at_298_K_Å": {"Zn": {"a": 0.085, "b": 0.083, "c": 0.105}, "O": {"a": 0.094, "b": 0.092, "c": 0.094}, "H": {"a": 0.184, "b": 0.173, "c": 0.116}, "F": {"a": 0.1, "b": 0.106, "c": 0.108}}}, "structure": {"cell": {"a": 10.312, "b": 3.127, "c": 4.63}, "sites": [["Zn", "4c", 0.1286, 0.25, 0.0153], ["O", "4c", 0.4462, 0.25, 0.29], ["H", "4c", 0.4213, 0.25, 0.0884], ["F", "4c", 0.3007, 0.25, 0.7811]], "relaxed_in": "r²SCAN", "starting_structure": "a measured one from the Crystallography Open Database"}, "ground_state": {"method": "r²SCAN", "program": "dft", "energy_above_hull_meV_per_atom": 25, "magnetic_order": "none"}, "notes_on_the_results": {"notes": ["The zone's boundary is listed only where a wave doubles the cell. The softest mode there has 68% of its kinetic energy on Zn, 16% on O and 15% on F, and moves the atoms mostly along b.", "The remaining notes are on the crystal's structure and ground state.", "The crystal lies 25 meV per atom above another structure of this formula, one built by analogy with a form of CdOHF, in space group P2_12_12_1."]}, "run_times": {"this_property": ["r²SCAN single point, 17 runs (16 atoms, 128 k-points): 12 to 21 s each on 4 vCPUs (AMD EPYC), summing to 5.3 min.", "r²SCAN single point, 72 runs: from 10 s (32 atoms, 64 k-points) to 31 s (64 atoms, 32 k-points) on 16 vCPUs, summing to 19 min.", "r²SCAN DFPT permittivity and Born charges with their ground state (16 atoms, 64 k-points, further k-points of its own for the field's response): 18 s on 16 vCPUs (AMD EPYC).", "phonopy, phonon spectrum and thermal properties from given force constants (16 atoms): 4 s on 4 vCPUs (AMD EPYC).", "phonopy, phonon density of states from given force constants (16 atoms): 3 s on 4 vCPUs (AMD EPYC).", "phonopy, phonon dispersion from given force constants (16 atoms): 2 s on 4 vCPUs (AMD EPYC).", "Together these used 5.6 vCPU-hours."]}}